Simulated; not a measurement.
{"formula": "TlNiPuCl6", "space_group": "P-31c", "property": "magnetic ground state among collinear orders", "method": {"name": "r²SCAN+U (U = 2.4 eV on Ni and 1 eV on Pu)", "program": "dft", "known_error": "On oxides and halides with a U in our tests, it told rightly whether a magnet has a net moment or is an antiferromagnet in 158 of 184, missed measured ordered moments by 0.3 μB on average, and gave an order to 10 of 11 that really have none."}, "notes": ["The moments are spins alone, and a site's is that within a sphere whose radius is about 0.4 of its atom's shortest bond.", "The values with spin–orbit coupling rest on a further run, with no atom moved and the spins started along c. All the others leave it out. A small change in an actinide's spin doesn't show that the coupling matters little.", "The moments on plutonium are the spins alone, without the orbital moment, which opposes the spin and is usually as large or larger. The real moments on plutonium, and their order, may be quite different, or they may vanish. With five 5f electrons plutonium's real moment is about 1 μB at most, and with six it is zero, so a larger spin here doesn't mean a larger real moment.", "In our tests on five chlorides and bromides, the gap in r²SCAN with a U was up to 1.5 eV too narrow.", "With spin–orbit coupling a gap in r²SCAN+U is usually too narrow, so it needn't be nearer the real one than the gap without."], "caution": "Some of these results are doubtful; see the notes after them.", "values": {"magnetic_order": "antiferromagnetic", "kind_of_order_is_decided_in_this_method": false, "net_moment_μB_per_formula_unit": 0.0, "site_moments_μB": {"Ni": [1.69, -1.69], "Pu": [4.72, -4.72], "Cl": [0.05, -0.05]}, "with_spin_orbit": {"sizes_of_spin_moments_μB": {"Ni": 1.68, "Pu": 4.56}}, "without_it_on_the_same_k_points": {"sizes_of_spin_moments_μB": {"Ni": 1.69, "Pu": 4.72}}, "list_of_orders": [{"order": "the ground state's order (spins opposed in all of the Ni–Pu pairs at 3.89 Å, all at 3.91 Å and none at 6.91 Å)", "energy_meV_per_magnetic_atom": -6.8}, {"order": "spins opposed in all of the Ni–Pu pairs at 3.89 Å, all at 3.91 Å and half at 6.91 Å", "energy_meV_per_magnetic_atom": -6.7}, {"order": "Ni opposed to Pu (spins opposed in all of the Ni–Pu pairs at 3.89 Å, all at 3.91 Å and all at 6.91 Å)", "energy_meV_per_magnetic_atom": -6.6}, {"order": "spins opposed in all of the Ni–Pu pairs at 3.89 Å, half at 3.91 Å and all at 6.91 Å", "energy_meV_per_magnetic_atom": -5.1}, {"order": "parallel spins", "energy_meV_per_magnetic_atom": 0}]}, "structure": {"cell": {"a": 6.763, "c": 13.82}, "sites": [["Tl", "2b", 0, 0, 0], ["Ni", "2c", "1/3", "2/3", 0.25], ["Pu", "2d", "2/3", "1/3", 0.25], ["Cl", "12i", 0.0337, 0.3832, 0.1465]], "relaxed_in": "r²SCAN+U (U = 2.4 eV on Ni and 1 eV on Pu)", "starting_structure": "a calculated one from the Alexandria database"}, "ground_state": {"method": "r²SCAN+U", "program": "dft", "energy_above_hull_meV_per_atom": 56}, "notes_on_the_results": {"notes": ["By their coarse meshes of k-points, the list's energies can be several meV off.", "The magnetic order is undecided, since the lowest states are too close to rank with confidence. One of them has a net moment of 3.0 μB per formula unit, and the values are for another. Spins are opposed in all of the Ni–Pu pairs at 3.90 Å. The spins form alternating (100) layers, 1.9 to 3.9 Å apart.", "This is the lowest state found from 19 collinear starts. The list's distances and energies, per Ni or Pu atom, are from rougher runs with fewer k-points, on the structure relaxed from parallel spins. With the two compared states relaxed and with the full k-points, this state lies 6.8 meV per Ni or Pu atom below parallel spins. The list leaves out further states, from −5.0 up.", "An order of the f orbitals shifts atoms by up to 0.02 Å, which is averaged out in the structure that is given.", "The electrons with a U may settle in several states, and this is the lowest that a search found in this cell. The orbitals with a U have less symmetry than the starting structure, and the atoms were free to follow. A run that starts from free atoms' orbitals, with high parallel spins, ends instead in a metal. That lies 55 meV per atom above the lowest state that a search of the orbitals finds, with both on a starting guess that a learned potential had relaxed and DFT hadn't."]}}